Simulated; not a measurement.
{"series": "Responses to fields and strains: ZrO2 with 2 X on cation sites and 2 anion vacancies, in a cell of 32 formula units, as a (111) film at +2% strain", "what_changes": "the element X", "about": "These values are gathered from the members' own records, and the series may have further members that aren't given here. A pair of members is compared in the methods that have both. The methods disagree on it if two put it in opposite orders, each by more than any stated margin, and it's otherwise too close to tell if one is within that margin. Signs are counted likewise. A percentage is null where the mean size is within the margin. Agreement between methods doesn't show that they're right.", "quantities": [{"quantity": "the tetragonal phase's static permittivity normal to the film, with its fourfold axis at about 55° to the film's normal", "methods_and_checks": ["DFT, for one domain at 0 K, from structures that the learned potential PET-MAD proposed. Each functional has its own relaxations. Against measurements, the static permittivity of stress-free cells in r²SCAN+rVV10 had errors of −31 to +145% (8 values) in HfO2 and its alloys and −11 to +27% (6 values) in ZrO2 and its alloys."], "members": [{"member": "Sr", "note": "In r²SCAN+rVV10, r²SCAN and PBEsol the tetragonal cell has distorted with the cell's own period, and only 22 to 71% of the Hf and Zr that could have eight bonds keep them. That can halve its permittivity. The tetragonal phase's ions don't respond linearly to fields of ±1 MV/cm in r²SCAN+rVV10, so its linear values may hold only for much smaller ones. The tetragonal phase's atoms moved further after its cell was relaxed, which leaves a stress of 0.9 GPa in PBEsol.", "r²SCAN+rVV10": 26.7, "r²SCAN": 25.3, "PBEsol": 25.4, "LDA": 26.2}, {"member": "Mg", "note": "In every method the tetragonal cell has distorted with the cell's own period, and only 40 to 44% of the Hf and Zr that could have eight bonds keep them. That can halve its permittivity.", "r²SCAN+rVV10": 25.2, "r²SCAN": 26.3, "PBEsol": 26.5}, {"member": "Ca", "note": "In every method the tetragonal cell has distorted with the cell's own period, and only 36 to 40% of the Hf and Zr that could have eight bonds keep them. That can halve its permittivity.", "r²SCAN+rVV10": 26.3, "r²SCAN": 27.1, "PBEsol": 27.8}, {"member": "Ba", "note": "In every method the tetragonal cell has distorted with the cell's own period, and only 22 to 44% of the Hf and Zr that could have eight bonds keep them. That can halve its permittivity.", "r²SCAN+rVV10": 28.9, "r²SCAN": 32.1, "PBEsol": 29.3, "LDA": 27.6}], "agreement": {"margin": 0.3, "all methods": {"on_each_member's_sign": {"agree": 4, "disagree": 0}, "on_each_pair's_order": {"agree": 4, "disagree": 2}}, "r²SCAN against r²SCAN+rVV10": {"on_each_member's_sign": {"agree": 4, "disagree": 0}, "on_each_pair's_order": {"agree": 4, "disagree": 2}, "mean_difference": 0.925, "mean_absolute_difference_as_percent_of_the_mean_size": 6.1, "mean_absolute_difference_in_changes_between_members_as_percent_of_their_mean_size": 122.6}, "PBEsol against r²SCAN+rVV10": {"on_each_member's_sign": {"agree": 4, "disagree": 0}, "on_each_pair's_order": {"agree": 4, "disagree": 2}, "mean_difference": 0.475, "mean_absolute_difference_as_percent_of_the_mean_size": 4.2, "mean_absolute_difference_in_changes_between_members_as_percent_of_their_mean_size": 80.9}, "LDA against r²SCAN+rVV10": {"on_each_member's_sign": {"agree": 2, "disagree": 0}, "on_each_pair's_order": {"agree": 1, "disagree": 0}, "mean_difference": -0.9, "mean_absolute_difference_as_percent_of_the_mean_size": 3.2, "mean_absolute_difference_in_changes_between_members_as_percent_of_their_mean_size": 36.4}}}, {"quantity": "the monoclinic phase's static permittivity normal to the film, with its long axis (when stress-free) at about 55° to the film's normal, its twofold axis at about 55° to the film's normal and the normal within its obtuse angle", "methods_and_checks": ["DFT, for one domain at 0 K, from structures that the learned potential PET-MAD proposed. Each functional has its own relaxations. Against measurements, the static permittivity of stress-free cells in r²SCAN+rVV10 had errors of −31 to +145% (8 values) in HfO2 and its alloys and −11 to +27% (6 values) in ZrO2 and its alloys."], "members": [{"member": "Sr", "r²SCAN+rVV10": 21.5, "r²SCAN": 21.9, "PBEsol": 22.2, "LDA": 20.8}, {"member": "Mg", "r²SCAN+rVV10": 20.4, "r²SCAN": 20.8, "PBEsol": 21.2}, {"member": "Ca", "r²SCAN+rVV10": 21.2, "r²SCAN": 21.6, "PBEsol": 22.0}, {"member": "Ba", "r²SCAN+rVV10": 22.6, "r²SCAN": 23.1, "PBEsol": 23.4, "LDA": 21.8}], "agreement": {"margin": 0.2, "all methods": {"on_each_member's_sign": {"agree": 4, "disagree": 0}, "on_each_pair's_order": {"agree": 5, "disagree": 0, "too_close_to_tell": 1}}, "r²SCAN against r²SCAN+rVV10": {"on_each_member's_sign": {"agree": 4, "disagree": 0}, "on_each_pair's_order": {"agree": 6, "disagree": 0}, "mean_difference": 0.425, "mean_absolute_difference_as_percent_of_the_mean_size": 2.0, "mean_absolute_difference_in_changes_between_members_as_percent_of_their_mean_size": 4.3}, "PBEsol against r²SCAN+rVV10": {"on_each_member's_sign": {"agree": 4, "disagree": 0}, "on_each_pair's_order": {"agree": 5, "disagree": 0, "too_close_to_tell": 1}, "mean_difference": 0.775, "mean_absolute_difference_as_percent_of_the_mean_size": 3.6, "mean_absolute_difference_in_changes_between_members_as_percent_of_their_mean_size": 4.3}, "LDA against r²SCAN+rVV10": {"on_each_member's_sign": {"agree": 2, "disagree": 0}, "on_each_pair's_order": {"agree": 1, "disagree": 0}, "mean_difference": -0.75, "mean_absolute_difference_as_percent_of_the_mean_size": 3.4, "mean_absolute_difference_in_changes_between_members_as_percent_of_their_mean_size": 9.1}}}]}